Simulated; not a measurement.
{"formula": "La4PdSn3", "space_group": "Pmm2", "property": "plasma frequency and Fermi velocity", "method": {"name": "r²SCAN", "program": "The DFT code and BoltzTraP2 26.3.1", "known_error": "In our tests on 28 metals, its plasma frequencies missed the measured ones by 13% in the median and were mostly too high, most of all in the magnets Fe and FeSn, at 1.7 and 2.6 times the measured."}, "notes": ["BoltzTraP2 interpolated the bands from 990 irreducible k-points. The sums over the Fermi surface are at 300 K, without spin–orbit coupling. The plasma frequency is Drude's, unscreened. All electrons are taken to have one mean free path λ, which isn't calculated. Correlations that make electrons heavier are left out.", "These are the figures of the magnetic order that is given, and can change much with that order."], "caution": "The crystal's structure or ground state is in some doubt; see the notes after the results.", "values": {"plasma_frequency_eV": 2.08, "rms_fermi_velocity_1e5_m_per_s": 2.9, "resistivity_times_mean_free_path_1e-16_ohm_m2": 35.4, "lowest_plasma_frequency_eV": 1.08, "highest_plasma_frequency_eV": 2.82, "resistivity_times_mean_free_path_along_best_axis_1e-16_ohm_m2": 20.0, "resistivity_times_mean_free_path_along_worst_axis_1e-16_ohm_m2": 105, "spin_polarisation_of_current_percent": 8}, "structure": {"cell": {"a": 4.563, "b": 4.6, "c": 11.78}, "sites": [["La", "1a", 0, 0, 0], ["La", "1b", 0, 0.5, 0.4718], ["La", "1c", 0.5, 0, 0.7065], ["La", "1d", 0.5, 0.5, 0.2139], ["Pd", "1a", 0, 0, 0.2681], ["Sn", "1b", 0, 0.5, 0.7606], ["Sn", "1c", 0.5, 0, 0.4227], ["Sn", "1d", 0.5, 0.5, 0.9335]], "relaxed_in": "r²SCAN", "starting_structure": "a calculated one from the Alexandria database"}, "ground_state": {"method": "r²SCAN", "program": "dft", "energy_above_hull_meV_per_atom": 91, "magnetic_order": "ferrimagnetic", "kind_of_order_is_decided_in_this_method": false}, "notes_on_the_results": {"notes": ["The plasma frequency is 2.82 eV along a, 1.98 along b and 1.08 along c, with a root mean square of 2.08.", "The resistivity times λ is 20.0 × 10⁻¹⁶ Ω m² along a, 39.3 along b and 105 along c, with a harmonic mean of 35.4.", "The mean plasma frequency is 1.53 eV for the majority spin and 1.41 eV for the minority spin, which add in squares. In these sums the two spins have 0.32 and 0.29 states per eV and atom, with root-mean-square velocities of 2.94 and 2.85 × 10⁵ m/s. With one relaxation time, the current's spin polarisation is 8%, in favour of the majority spin.", "The remaining notes are on the crystal's structure and ground state.", "The magnetic order is undecided, since the lowest states are too close to rank with confidence. DFT often gives a metal weak moments that the real one lacks, so this one's may not be real."]}, "run_times": {"this_property": ["r²SCAN single point with band energies, 7 runs (8 atoms, 384 k-points, spin-polarised): from 64 s (bands at 64 k-points) to 2.3 min (bands at 990 k-points) on 16 vCPUs, summing to 9.8 min.", "BoltzTraP2, band interpolation and Boltzmann transport, 4 runs (8 atoms): from 3 s (14 bands, 64 irreducible k-points) to 9 s (15 bands, 990 irreducible k-points) on 4 vCPUs (AMD EPYC), summing to 21 s.", "Together these used 2.6 vCPU-hours."]}}